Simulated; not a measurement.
{"material": "amorphous Sb₃₄Ge₁₈Se₂₅Te₂₃", "nominal_atomic_percent": {"Ge": 18.0, "Sb": 34.0, "Se": 25.0, "Te": 23.0}, "how_its_cells_were_made": "A learned potential (a NEP) cooled 6 melts of about 100 atoms (starting temperature 1200 K) at 0.7 to 2.1 K/ps, under 0.3 GPa, and another, PET-MAD, annealed them. VASP, in r²SCAN+rVV10 without spin, then relaxed each glass's atoms and volume at 0 K. The melts were cooled under a load, which was chosen to bring six trial glasses near their measured densities. So fast a quench leaves more disorder than a real glass has, and the composition may really crystallise or unmix.", "cell": "Number 2 of 6. One cell's values scatter about the glass's.", "atoms_in_the_cell": {"Ge": 18, "Sb": 34, "Se": 25, "Te": 23}, "structure": {"method": "A learned potential's quench, last relaxed in r²SCAN+rVV10 by our DFT code.", "cubic_cell_side_angstrom": 14.562, "positions_angstrom": {"Ge": [[10.36, 7.79, 3.38], [7.82, 11.56, 7.06], [7.58, 14.27, 5.03], [12.89, 8.8, 8.26], [4.38, 3.62, 13.67], [9.7, 8.23, 9.75], [4.81, 13.61, 9.1], [1.11, 7.5, 4.36], [5.84, 2.98, 2.68], [11.4, 3.66, 4.27], [0.63, 9.31, 13.0], [14.31, 12.82, 11.12], [6.67, 6.38, 10.03], [12.69, 7.62, 6.08], [5.09, 6.51, 12.11], [0.35, 0.14, 3.05], [13.89, 4.38, 4.47], [2.5, 11.26, 3.53]], "Sb": [[0.43, 7.65, 10.77], [4.1, 6.06, 5.45], [5.98, 10.66, 12.25], [4.59, 2.85, 10.57], [10.57, 11.75, 10.53], [8.46, 3.48, 3.09], [5.27, 0.57, 1.47], [13.32, 11.84, 4.66], [4.0, 0.13, 11.46], [12.0, 14.18, 9.08], [12.06, 7.41, 13.88], [4.89, 8.56, 2.44], [1.42, 4.91, 8.86], [6.84, 0.19, 12.11], [7.55, 8.46, 6.05], [3.88, 11.21, 14.26], [4.04, 14.53, 6.65], [6.98, 5.67, 5.53], [11.66, 12.0, 0.15], [13.3, 1.91, 7.9], [8.43, 5.58, 1.13], [11.31, 5.81, 1.62], [9.93, 4.58, 8.95], [7.43, 12.56, 13.95], [11.39, 1.18, 11.5], [1.86, 12.67, 7.43], [2.47, 2.87, 3.31], [0.56, 2.18, 12.4], [9.36, 0.64, 8.01], [13.73, 3.61, 0.0], [9.63, 1.76, 1.03], [3.0, 8.43, 13.94], [11.1, 13.02, 2.92], [3.05, 2.62, 8.09]], "Se": [[9.85, 13.26, 13.11], [1.48, 11.41, 12.27], [3.62, 8.36, 11.34], [7.19, 1.62, 6.24], [13.99, 5.69, 6.52], [10.44, 6.88, 5.69], [0.88, 2.72, 5.36], [4.64, 3.13, 4.81], [9.51, 13.11, 5.93], [1.42, 10.63, 5.65], [12.38, 7.3, 10.04], [5.53, 10.93, 1.82], [13.63, 9.24, 0.32], [14.17, 5.91, 13.35], [9.37, 9.73, 11.66], [3.73, 11.5, 8.99], [8.92, 6.05, 11.05], [2.21, 8.92, 2.43], [0.55, 5.6, 2.8], [0.54, 9.42, 8.83], [14.22, 14.19, 5.41], [13.38, 8.61, 4.03], [10.91, 2.68, 6.6], [7.92, 7.46, 2.89], [12.78, 10.97, 11.56]], "Te": [[10.97, 3.79, 13.79], [7.89, 14.09, 2.44], [1.33, 0.72, 9.29], [9.63, 10.47, 3.35], [9.58, 10.02, 0.58], [13.51, 14.43, 13.28], [2.46, 4.51, 11.5], [2.53, 1.78, 14.51], [7.5, 13.08, 9.32], [6.79, 2.28, 14.0], [6.77, 8.22, 13.45], [12.75, 3.45, 10.29], [4.78, 8.99, 5.33], [4.77, 5.03, 1.39], [7.02, 4.51, 8.1], [3.08, 0.01, 3.54], [5.69, 12.47, 5.48], [12.02, 1.52, 2.6], [8.74, 2.4, 10.35], [3.6, 6.61, 8.18], [10.97, 10.5, 7.85], [0.18, 12.07, 2.22], [6.96, 8.76, 8.8]]}}, "density": {"method": "The volume that VASP's r²SCAN+rVV10 gave after the learned potential's quench.", "known_error": "It was about 4% under the measured density in 32 chalcogenide glasses and films.", "g_per_cm3": 5.57}, "thermal_conductivity": {"method": "Calculated by the harmonic theory of Allen and Feldman, in r²SCAN+rVV10 without spin, by our plane-wave PAW DFT code. That relaxed the cell's atoms again at its volume, to 0.003 eV/Å, and found its force constants by perturbation theory, at 300 eV and Γ. They were interpolated to 4×4×4 wavevectors, with the long-ranged forces of the Born charges. A mode's diffusivity sums its couplings to the others by the heat flux, and we gave that sum's delta function a Gaussian's standard deviation of 0.33 meV, which is four spacings of the lower half of the modes. The modes have Bose–Einstein statistics, and the structure is frozen at every temperature. Anharmonicity, the long free paths of sound waves, any electrons' heat and a film's interfaces are left out.", "known_error": "It usually reads low, and it failed its check on changes. For about 35 chalcogenide glasses and films at room temperature, it gave a median of about 0.75 of the measured value, and 0.6 to 1.15 for eight in ten. Most bulk selenides read about 0.7, as did Ge₂Sb₂Te₅, the best-measured film, while one laboratory's films and two Te-rich glasses mostly read high. It followed the changes among bulk Ge–Ga–Se glasses, but among like tellurides it did worse than assuming none. Other temperatures are unchecked, and many such glasses soften or crystallise below 600 K.", "at_300_k_w_per_m_k": 0.175, "along_x_y_and_z_at_300_k_w_per_m_k": [0.198, 0.172, 0.156], "by_temperature_w_per_m_k": {"100 K": 0.162, "150 K": 0.17, "200 K": 0.173, "250 K": 0.174, "300 K": 0.175, "400 K": 0.176, "500 K": 0.176, "600 K": 0.177}}, "dielectric_response": {"method": "Perturbation theory in r²SCAN+rVV10 by our DFT code, on one shifted k-point, with the ions' part from the harmonic modes at Γ. One soft mode can dominate that part in a cell.", "known_error": "These weren't checked against measurements, and defect levels in a quenched cell's gap can inflate them. In 99 chalcogenide cells the electronic constant was a median 6% above that of a method in VASP, and the static one 9%. In this cell, the program warned that the k-points may be too few for this response.", "electronic_dielectric_constant": 19.3, "static_dielectric_constant": 46.8, "mean_born_charges_e": {"Ge": 2.37, "Sb": 2.18, "Se": -2.78, "Te": -2.06}}, "notes_on_the_results": {"remarks": ["1 of the 6 melts showed Bragg peaks at first, and ended amorphous only when cooled again, faster."]}, "run_times": ["r²SCAN+rVV10 relaxation, perturbation theory with a field and Allen–Feldman sums in our DFT code (100 atoms): 1,098 s on 16 vCPUs (AMD EPYC)."]}